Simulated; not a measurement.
{"formula": "SrGeSe3", "space_group": "C2/m", "property": "band gap", "method": {"name": "HSE06, without phonons or spin–orbit coupling, but for the values that name the coupling", "program": "dft", "known_error": "In our tests on 150 semiconductors to which it gave 1 to 4 eV, HSE06 missed the measured gap by 0.3 eV on average, and was up to about 1 eV too narrow in ionic ones."}, "notes": ["Coordinates of k are in the reciprocal axes of the conventional cell."], "values": {"band_gap_eV": 1.98, "gap_type": "indirect", "valence_top_at": "zone-boundary point k = (1, 0, 0)", "conduction_bottom_at": "Γ", "least_direct_gap_eV": 2.16, "least_direct_gap_at": "Γ", "band_gap_with_spin_orbit_eV": 1.97}, "structure": {"cell": {"a": 12.201, "b": 9.441, "c": 4.78, "beta": 92.18}, "sites": [["Sr", "4i", 0.2093, 0, 0.7664], ["Ge", "4g", 0, 0.3249, 0], ["Se", "4i", 0.3961, 0, 0.247], ["Se", "8j", 0.1356, 0.2067, 0.2558]], "relaxed_in": "r²SCAN+rVV10", "starting_structure": "a calculated one from the Alexandria database"}, "ground_state": {"method": "r²SCAN+rVV10", "program": "dft", "energy_above_hull_meV_per_atom": 63, "band_gap_eV": 1.47, "magnetic_order": "none"}, "notes_on_the_results": {"notes": ["The gap with spin–orbit coupling is HSE06's, less the 0.01 eV that the coupling takes from the gap in r²SCAN on this structure."]}, "run_times": {"this_property": ["HSE06 single point with band energies (10 atoms, 54 k-points, bands at 7 k-points): 32 s on 16 vCPUs (AMD EPYC).", "r²SCAN single point, 2 runs (10 atoms): 8 s (32 k-points) and 17 s (147 k-points) on 4 vCPUs (AMD EPYC).", "r²SCAN single point with band energies (10 atoms, 32 k-points, bands at 88 k-points): 12 s on 16 vCPUs (AMD EPYC).", "r²SCAN single point with band energies (10 atoms, 32 k-points, bands at 27 k-points): 16 s on 4 vCPUs (AMD EPYC).", "r²SCAN+SOC single point with band energies (10 atoms, 32 k-points, with a search for the band edges over many further k-points): 16 s on 16 vCPUs (AMD EPYC).", "Together these used 19 vCPU-minutes.", "Of these, the runs added for a study of the band edges with spin–orbit coupling (methods run: r²SCAN, r²SCAN+SOC) used 10 vCPU-minutes.", "A calculation may also rest on runs that weren't added for it."]}}